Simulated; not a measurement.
{"formula": "CaSc2Pd2", "space_group": "P4/mbm", "property": "orbital make-up of the electronic states", "method": {"name": "r²SCAN, with Löwdin's projections of the states", "program": "our DFT code", "known_error": "In our tests on 61 crystals, our DFT code and VASP agreed within 0.05 eV on a centre and 1 point on a share nine times in ten, but another choice of orbitals often changes a share by 10 to 60% of itself, and typically moves a centre by 0.1 eV, or by 0.3 for an early metal's d and 0.7 for a metal's p."}, "notes": ["Our DFT code projects the states on free atoms' orbitals, made orthogonal by Löwdin's method, and our own script averages over energy, so counts and shares are approximate.", "A shell's centre is the mean energy of the middle 80% of its filled states, over all its element's atoms, and its marks are the means around their 10% and 90% points. Its count includes its share of the bonds, so a formally empty shell has one too.", "Energies are from the Fermi level, and states are counted down to −12 eV, or −17 for Sc 3d. A shell may have gaps between its marks, so its centre is a mean and needn't be a level. Weight in a distant band can pull a mark far out, and the centre too.", "Densities of states are of both spins, and are converged to about 5%, except beside narrow peaks and in dips. Those at the Fermi level are averaged over about 0.1 eV, so beside a steep edge they take in its tail.", "The rest of the states lies in shells that aren't named, such as most elements' outer s, or in no orbital, as between the atoms. Most metals' empty p shells aren't projected on, so their neighbours' counts and shares take in part of that weight.", "The empty d shell of Ca is projected on for the shares, and not for the counts.", "The d shells of Ca and Sc are wide enough to take in part of the neighbours' states, so their weight in the filled states and at the Fermi level can be too high."], "values": {"filled_shells": {"Sc 3d": {"electrons_per_atom": 1.7, "centre_eV": -1.96, "lower_mark_eV": -4.1, "upper_mark_eV": -0.2}, "Pd 4d": {"electrons_per_atom": 9.4, "centre_eV": -3.55, "lower_mark_eV": -4.2, "upper_mark_eV": -2.7}}, "states_at_the_fermi_level_per_eV_per_atom": 0.76, "mean_states_per_eV_per_atom_in_ranges_from_the_fermi_level": {"−1.5 to 0 eV": 0.51, "−0.3 to 0 eV": 0.67, "0 to 0.3 eV": 0.97, "0 to 1.5 eV": 1.24}, "shares_at_the_fermi_level_percent": {"Sc 3d": 53, "Ca 3d": 13, "Pd 4d": 7, "the rest": 27}, "states_at_the_fermi_level_per_eV_per_atom_of_its_element": {"Ca 3d": 0.48, "Sc 3d": 1.01, "Pd 4d": 0.12}}, "structure": {"cell": {"a": 7.868, "c": 3.422}, "sites": [["Ca", "2a", 0, 0, 0], ["Sc", "4h", 0.1459, 0.6459, 0.5], ["Pd", "4g", 0.3609, 0.8609, 0]], "relaxed_in": "r²SCAN", "starting_structure": "a calculated one from the Alexandria database"}, "ground_state": {"method": "r²SCAN", "program": "our DFT code", "energy_above_hull_meV_per_atom": 100, "magnetic_order": "none"}, "notes_on_the_results": {"notes": ["Within 1.5 eV of the Fermi level the density of states, per eV and atom and averaged over about 0.1 eV, is highest (2.15) at +1.20 eV. Within 1.5 eV of the Fermi level it is lowest (0.37) at the lower end of that range."]}, "run_times": {"this_property": ["Our DFT code, r²SCAN single point with density of states, 2 runs (10 atoms, 250 k-points, 1,539-point k-mesh for the density of states): 14 to 15 s each on 16 vCPUs (AMD EPYC).", "Of these, the runs added for the analysis of the shells (methods run: r²SCAN) used 4.0 vCPU-minutes.", "Of these, the runs added for the analysis of the Fermi level (methods run: r²SCAN) used 3.7 vCPU-minutes.", "A calculation may also rest on runs that weren't added for it."]}}